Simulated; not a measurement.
{"formula": "C13H19ClO4", "space_group": "P2_1", "property": "Bader charges", "method": {"name": "r²SCAN+rVV10, with Bader's analysis of the density", "program": "our DFT code", "known_error": "In our tests on over 100 crystals, our DFT code's and VASP's mean charges of an element differed by 0.01 e in the median, and by about 0.3 e at most, in perchlorates, where our DFT code's match a calculation with all the electrons."}, "notes": ["Sites are numbered by element in the order of the structure's list, and are given only where an element's atoms differ by 0.05 e or more.", "A Bader charge is not an oxidation state: in a salt it's usually smaller, and in an alloy it also counts how the atoms share the space.", "Our own script averages the atoms' charges, and gives any maximum of the density on a bond between two like atoms of a non-metal or metalloid to those atoms.", "The remaining notes are on the crystal's structure and ground state.", "In a crystal of molecules, the gap in r²SCAN+rVV10 was typically 35 to 45% narrower than by G₀W₀ in our tests."], "values": {"mean_charges_e": {"C": 0.3, "H": 0.04, "O": -1.11, "Cl": -0.31}, "charges_of_unlike_sites_e": {"C1": 0.11, "C2": -0.05, "C3": 0.54, "C4": -0.06, "C5": -0.03, "C6": 0.51, "C7": 0.51, "C8": 0.96, "C9": -0.01, "C10": 0.5, "C11": 1.0, "C12": 0.0, "C13": -0.03, "H1": 0.11, "H2": 0.04, "H3": 0.04, "H4": 0.05, "H5": 0.05, "H6": 0.04, "H7": 0.09, "H8": 0.07, "H9": 0.01, "H10": 0.04, "H11": 0.02, "H12": 0.01, "H13": 0.03, "H14": 0.01, "H15": 0.03, "H16": 0.02, "H17": 0.02, "H18": 0.05, "H19": 0.06}, "mean_basin_volumes_Å3": {"C": 8.0, "H": 6.6, "O": 13.6, "Cl": 29.8}}, "structure": {"cell": {"a": 5.385, "b": 9.364, "c": 12.711, "beta": 90.83}, "sites": [["C", "2a", 0.0105, 0, 0.2386], ["C", "2a", 0.0292, 0.4098, 0.8565], ["C", "2a", 0.0371, 0.9109, 0.3386], ["C", "2a", 0.1617, 0.2899, 0.8524], ["C", "2a", 0.1826, 0.3851, 0.4209], ["C", "2a", 0.1701, 0.2994, 0.6521], ["C", "2a", 0.2195, 0.2022, 0.9481], ["C", "2a", 0.229, 0.4642, 0.5234], ["C", "2a", 0.2591, 0.8549, 0.8181], ["C", "2a", 0.2789, 0.2367, 0.7536], ["C", "2a", 0.334, 0.0083, 0.8375], ["C", "2a", 0.3772, 0.5993, 0.5095], ["C", "2a", 0.3876, 0.5239, 0.1435], ["H", "2a", 0.0469, 0.9467, 0.0695], ["H", "2a", 0.0986, 0.2806, 0.4341], ["H", "2a", 0.0578, 0.448, 0.3709], ["H", "2a", 0.0917, 0.2257, 1.0116], ["H", "2a", 0.1037, 0.2097, 0.6037], ["H", "2a", 0.0579, 0.8474, 0.8098], ["H", "2a", 0.1379, 0.5782, 0.7517], ["H", "2a", 0.2216, 0.8624, 0.3408], ["H", "2a", 0.358, 0.3697, 0.3805], ["H", "2a", 0.2883, 0.4838, 0.2115], ["H", "2a", 0.2906, 0.6677, 0.4501], ["H", "2a", 0.3215, 0.7879, 0.8835], ["H", "2a", 0.3316, 0.462, 0.0744], ["H", "2a", 0.3282, 0.6338, 0.1305], ["H", "2a", 0.344, 0.8168, 0.746], ["H", "2a", 0.4083, 0.2259, 0.9773], ["H", "2a", 0.3904, 0.6572, 0.5837], ["H", "2a", 0.4774, 0.2649, 0.7557], ["H", "2a", 0.4356, 0.0726, 0.5157], ["O", "2a", -0.0085, 0.4959, 0.5702], ["O", "2a", 0.1961, 0.0536, 0.9263], ["O", "2a", 0.2529, 0.0847, 0.7462], ["O", "2a", 0.3559, 0.3773, 0.5986], ["Cl", "2a", 0.2884, 0.1074, 0.2222]], "relaxed_in": "r²SCAN+rVV10", "starting_structure": "a measured one from the Crystallography Open Database"}, "ground_state": {"method": "r²SCAN+rVV10", "program": "our DFT code", "energy_above_hull_meV_per_atom": 201, "magnetic_order": "none"}, "notes_on_the_results": {"notes": ["The basins leave out 3% of the cell, where the density is under 0.001 electrons per bohr³.", "The remaining notes are on the crystal's structure and ground state.", "Its volume ends 7% smaller than in the measured structure from which it began. The calculation leaves out thermal and zero-point expansion."]}, "run_times": {"this_property": ["Our DFT code, r²SCAN+rVV10 single point with Bader charges (74 atoms, 60 k-points): 27 s on 16 vCPUs (AMD EPYC)."]}}